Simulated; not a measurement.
{"series": "Li through sheets with a divacancy", "what_changes": "the sheet", "about": "These values are gathered from the members' own records, and the series may have further members that aren't given here. A pair of members is compared in the methods that have both. The methods disagree on it if two put it in opposite orders, each by more than any stated margin, and it's otherwise too close to tell if one is within that margin. Signs are counted likewise. A percentage is null where the mean size is within the margin. Agreement between methods doesn't show that they're right.", "quantities": [{"quantity": "the barrier for one neutral atom to pass through, from where it lands on the upper face (0 where it falls into the opening; a low one can hide a deep trap, as it leaves out the energy to get away), in eV", "methods_and_checks": ["Plane-wave PAW DFT in our DFT code, on a neutral, free-standing sheet. r²SCAN+rVV10 (in TaS₂ and NbS₂, rev-vdW-DF2) relaxed the minima and paths, which the learned potential PET-MAD-S 1.6 proposed, and the other functionals are single points at its structures. The barriers are unchecked, as we found no measured one for a metal's passage through a known opening. Against related measurements, mostly on supported sheets or bulk crystals, r²SCAN+rVV10 missed two of our marks. Taking a top under the free atom's energy plus 0.3 eV as passable, it gave 4 of 5 reported outcomes (3 of them inferred with DFT's help), but not the only one that was blocked, Au at bilayer silica. For K on graphene it gave a binding 46% (0.46 eV) stronger, and a height just over 7% lower, than those on graphite, against marks of 25% and 7%. It met our marks on 6 bond lengths in graphene's holes (1.2% off on average; 4 are EXAFS fits of N-doped carbon powders) and on adatoms' sites and magnetism (5 of 6 right, but not Co's site). The search can miss a lower path or minimum. A second one, with other random starts and twice the effort, moved 5 of 58 random cases' barriers by over 0.1 eV: one down by 0.4 eV (53%), and four up by 8 to 14%. Another learned potential led DFT to a barrier over 0.1 eV lower in 2 of 27 (by 4 to 5%), and to such a deeper minimum in 1 of 28 (by 7% of its binding). Cells about twice as large moved 10 barriers by 0.05 eV on average (1.5% of their mean, but 45% of the smallest), and their binding energies by up to 7%, though the cases that depend most on the k-mesh weren't among them. In 4 cases VASP, on the same structures, differed by up to 0.02 eV in the barrier (at most 8%) and up to 0.13 eV in the binding energy (29% of that one)."], "members": [{"member": "graphene", "r²SCAN+rVV10": 1.38, "HSE06+rVV10": 1.41, "rev-vdW-DF2": 1.43, "RPBE": 1.51}, {"member": "monolayer h-BN", "note": "In r²SCAN+rVV10 the opening holds the atom 4.5 eV more tightly than the perfect sheet does, so getting away costs more than passing.", "r²SCAN+rVV10": 0.49, "HSE06+rVV10": 0.49, "rev-vdW-DF2": 0.5, "RPBE": 0.53}], "agreement": {"margin": 0.1, "all methods": {"on_each_member's_sign": {"agree": 2, "disagree": 0}, "on_each_pair's_order": {"agree": 1, "disagree": 0}}, "HSE06+rVV10 against r²SCAN+rVV10": {"on_each_member's_sign": {"agree": 2, "disagree": 0}, "on_each_pair's_order": {"agree": 1, "disagree": 0}, "mean_difference": 0.015, "mean_absolute_difference_as_percent_of_the_mean_size": 1.6, "mean_absolute_difference_in_changes_between_members_as_percent_of_their_mean_size": 3.4}, "rev-vdW-DF2 against r²SCAN+rVV10": {"on_each_member's_sign": {"agree": 2, "disagree": 0}, "on_each_pair's_order": {"agree": 1, "disagree": 0}, "mean_difference": 0.03, "mean_absolute_difference_as_percent_of_the_mean_size": 3.2, "mean_absolute_difference_in_changes_between_members_as_percent_of_their_mean_size": 4.5}, "RPBE against r²SCAN+rVV10": {"on_each_member's_sign": {"agree": 2, "disagree": 0}, "on_each_pair's_order": {"agree": 1, "disagree": 0}, "mean_difference": 0.085, "mean_absolute_difference_as_percent_of_the_mean_size": 9.1, "mean_absolute_difference_in_changes_between_members_as_percent_of_their_mean_size": 10.1}}}, {"quantity": "the atom's binding energy in the deepest minimum that was found at the opening with the sheet's atoms in their places, from the free atom (positive where it binds), in eV", "methods_and_checks": ["Plane-wave PAW DFT in our DFT code, on a neutral, free-standing sheet. r²SCAN+rVV10 (in TaS₂ and NbS₂, rev-vdW-DF2) relaxed the minima and paths, which the learned potential PET-MAD-S 1.6 proposed, and the other functionals are single points at its structures. The barriers are unchecked, as we found no measured one for a metal's passage through a known opening. Against related measurements, mostly on supported sheets or bulk crystals, r²SCAN+rVV10 missed two of our marks. Taking a top under the free atom's energy plus 0.3 eV as passable, it gave 4 of 5 reported outcomes (3 of them inferred with DFT's help), but not the only one that was blocked, Au at bilayer silica. For K on graphene it gave a binding 46% (0.46 eV) stronger, and a height just over 7% lower, than those on graphite, against marks of 25% and 7%. It met our marks on 6 bond lengths in graphene's holes (1.2% off on average; 4 are EXAFS fits of N-doped carbon powders) and on adatoms' sites and magnetism (5 of 6 right, but not Co's site). The search can miss a lower path or minimum. A second one, with other random starts and twice the effort, moved 5 of 58 random cases' barriers by over 0.1 eV: one down by 0.4 eV (53%), and four up by 8 to 14%. Another learned potential led DFT to a barrier over 0.1 eV lower in 2 of 27 (by 4 to 5%), and to such a deeper minimum in 1 of 28 (by 7% of its binding). Cells about twice as large moved 10 barriers by 0.05 eV on average (1.5% of their mean, but 45% of the smallest), and their binding energies by up to 7%, though the cases that depend most on the k-mesh weren't among them. In 4 cases VASP, on the same structures, differed by up to 0.02 eV in the barrier (at most 8%) and up to 0.13 eV in the binding energy (29% of that one)."], "members": [{"member": "graphene", "r²SCAN+rVV10": 2.43, "HSE06+rVV10": 2.39, "rev-vdW-DF2": 2.3, "RPBE": 2.04}, {"member": "monolayer h-BN", "r²SCAN+rVV10": 4.69, "HSE06+rVV10": 4.7, "rev-vdW-DF2": 4.66, "RPBE": 4.37}], "agreement": {"margin": 0.1, "all methods": {"on_each_member's_sign": {"agree": 2, "disagree": 0}, "on_each_pair's_order": {"agree": 1, "disagree": 0}}, "HSE06+rVV10 against r²SCAN+rVV10": {"on_each_member's_sign": {"agree": 2, "disagree": 0}, "on_each_pair's_order": {"agree": 1, "disagree": 0}, "mean_difference": -0.015, "mean_absolute_difference_as_percent_of_the_mean_size": 0.7, "mean_absolute_difference_in_changes_between_members_as_percent_of_their_mean_size": 2.2}, "rev-vdW-DF2 against r²SCAN+rVV10": {"on_each_member's_sign": {"agree": 2, "disagree": 0}, "on_each_pair's_order": {"agree": 1, "disagree": 0}, "mean_difference": -0.08, "mean_absolute_difference_as_percent_of_the_mean_size": 2.2, "mean_absolute_difference_in_changes_between_members_as_percent_of_their_mean_size": 4.4}, "RPBE against r²SCAN+rVV10": {"on_each_member's_sign": {"agree": 2, "disagree": 0}, "on_each_pair's_order": {"agree": 1, "disagree": 0}, "mean_difference": -0.355, "mean_absolute_difference_as_percent_of_the_mean_size": 10.0, "mean_absolute_difference_in_changes_between_members_as_percent_of_their_mean_size": 3.1}}}]}